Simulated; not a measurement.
{"formula": "Hf2NiP", "space_group": "P2_1/m", "property": "surface energy and work function", "of": {"face": "(1 0 -1)", "termination": "NiP, with 2 Hf at 0.69 Å beneath it as cut"}, "method": {"name": "r²SCAN on a slab", "program": "dft", "known_error": "In our r²SCAN tests, work functions were 0.2 eV too low on average and up to 0.7 (37 faces of 16 crystals), and five elements' mean surface energies within 21% of measurement; compounds' are untested."}, "notes": ["The slab has no spin, so any moment that Ni would take up at the face is left out.", "The surface stress is rough: in our test on one face of a metal, it went from 0.8 to 1.9 N/m with the mesh and the thickness.", "The cut breaks 15.0 Hf–Hf (3.31 to 3.34 Å), 15.0 Hf–Ni (2.81 to 2.86 Å), 15.0 Hf–P (2.79 to 2.84 Å) and 15.0 Ni–P (2.28 Å) bonds per nm², for the two new faces together.", "The slab is bare and stoichiometric. A learned potential (PET-OMat) chose its cut and starting positions, from which r²SCAN relaxed it. A reconstruction may have been missed, and no other thickness was tried.", "The values leave out spin–orbit coupling."], "values": {"surface_energy_J_per_m2": 1.9, "work_function_eV": 4.15, "tensile_surface_stress_averaged_over_directions_N_per_m": 1.9, "outer_atoms_move_out_from_slab_middle_A": {"Ni": -0.15, "P": -0.12}}, "structure": {"cell": {"a": 5.158, "b": 3.573, "c": 7.406, "beta": 109.46}, "sites": [["Hf", "2e", 0.2147, 0.25, 0.4248], ["Hf", "2e", 0.7217, 0.25, 0.929], ["Ni", "2e", 0.1448, 0.25, 0.7914], ["P", "2e", 0.6408, 0.25, 0.2897]], "relaxed_in": "r²SCAN", "starting_structure": "a calculated one from the Materials Project", "slab": {"atoms": 24, "thickness_A": 14.4, "surface_cell": {"a": 3.57, "b": 7.48, "gamma": 90.0}}}, "ground_state": {"method": "r²SCAN", "program": "dft", "energy_above_hull_meV_per_atom": 0, "magnetic_order": "none"}, "notes_on_the_results": {"notes": ["Another cut of this face gives 1.92 J/m²."]}, "run_times": {"this_property": ["The learned potential PET-OMat, first guess at the structure, which DFT may not use (8 atoms): 13 s on 4 vCPUs (AMD EPYC).", "The learned potential PET-OMat, screening and relaxations of candidate slabs, 4 runs (at most 112 atoms): from 38 s (1 face) to 3.3 min (13 faces) on 16 vCPUs (AMD EPYC), summing to 5.6 min.", "r²SCAN relaxation in a fixed cell, 3 runs (24 atoms, 55 k-points, cell with vacuum): from 98 s (6 steps) to 5.1 min (5 steps) on 4 vCPUs (Intel Xeon), summing to 9.1 min.", "r²SCAN single point, 5 runs: from 52 s (8 atoms, 1,792 k-points) to 6.9 min (24 atoms, 128 k-points, cell with vacuum) on 4 vCPUs (Intel Xeon), summing to 20 min.", "r²SCAN relaxation in a fixed cell (16 atoms, 77 k-points, cell with vacuum, 5 steps): 28 s on 16 vCPUs (AMD EPYC).", "r²SCAN single point, 2 runs: 30 s (8 atoms, 1,760 k-points) and 31 s (16 atoms, 176 k-points, cell with vacuum) on 16 vCPUs (AMD EPYC).", "Together these used 3.9 vCPU-hours.", "These runs were for 4 cuts of its faces together."]}}